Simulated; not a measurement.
{"formula": "Ca3TmSb3", "space_group": "Cc", "property": "Mössbauer parameters", "of": {"nucleus": "121Sb"}, "method": {"name": "r²SCAN+rVV10", "program": "our DFT code", "known_error": "In our tests its isomer shifts missed 16 measured ones by 0.5 mm/s on average, and its quadrupole couplings missed 83 measured ones of various elements, three of them Sb's, by 10% in the median."}, "notes": ["The parameters are for atoms at rest. Velocities are for the γ ray of 37.13 keV. The coupling is eQVzz, for the ground level's tabulated quadrupole moment Q of −543 mb (Stone, IAEA, INDC(NDS)-0833, 2021). A site's number counts its element's sites in the structure's order.", "The isomer shift is against InSb, from the density at the nucleus by a straight line that is fitted to the measured shifts of 16 sites. In our tests that line put InSb itself at +0.47 mm/s, and not at zero. How well it ranks similar crystals hasn't been tested. Any hyperfine field from the 4f moments of Tm is left out.", "Spin–orbit coupling is left out, which can move the gradients at and beside Sb. In our tests it moved some heavy elements' by next to nothing, and Bi's in Bi₂Se₃ by over half.", "The remaining notes are on the crystal's structure and ground state.", "Tm is calculated as trivalent, with its 4f electrons held in the core, so their moment and levels are left out. Its PAW file is pslibrary's, regenerated with an added f projector that was set by agreement with VASP.", "Tm's empty 4f level may really lie below the conduction band, and narrow the gap.", "Without spin–orbit coupling, a narrow gap in r²SCAN+rVV10 of a compound of Sb, Te, Hg or Tl can be too wide as well as too narrow.", "With spin–orbit coupling a gap in r²SCAN+rVV10 is usually too narrow, so it needn't be nearer the real one than the gap without.", "The ground state's values with spin–orbit coupling are our DFT code's without it, plus the changes that VASP finds in r²SCAN, since our DFT code can't add it with our PAW files that hold 4f electrons in the core."], "caution": "The crystal's structure or ground state is in some doubt; see the notes after the results.", "structure": {"cell": {"a": 9.33, "b": 13.091, "c": 8.101, "beta": 125.05}, "sites": [["Ca", "4a", 0, 0.0004, 0], ["Ca", "4a", 0.0996, 0.248, 0.2117], ["Ca", "4a", 0.314, 0.1791, 0.8462], ["Tm", "4a", 0.068, 0.4259, 0.8513], ["Sb", "4a", 0.2396, 0.3821, 0.6021], ["Sb", "4a", 0.3205, 0.0596, 0.4835], ["Sb", "4a", 0.4261, 0.3098, 0.2217]], "relaxed_in": "r²SCAN+rVV10", "starting_structure": "a guess, made by putting other elements into another crystal's structure, and relaxing or resizing it with learned potentials"}, "values": {"sites": {"Sb1": {"isomer_shift_mm_per_s": 1.51, "quadrupole_coupling_mm_per_s": -2.94, "Vzz_1e21_V_per_m2": 6.7, "asymmetry": 0.27, "Vzz_axis": "at 88° to its shortest bond (to Tm)"}, "Sb2": {"isomer_shift_mm_per_s": 1.55, "quadrupole_coupling_mm_per_s": -2.2, "Vzz_1e21_V_per_m2": 5.02, "asymmetry": 0.11, "Vzz_axis": "at 82° to its shortest bond (to Tm)"}, "Sb3": {"isomer_shift_mm_per_s": 1.47, "quadrupole_coupling_mm_per_s": -3.55, "Vzz_1e21_V_per_m2": 8.09, "asymmetry": 0.08, "Vzz_axis": "at 84° to its shortest bond (to Ca)"}}, "mean_isomer_shift_mm_per_s": 1.51}, "ground_state": {"method": "r²SCAN+rVV10", "program": "our DFT code", "energy_above_hull_meV_per_atom": 0, "magnetic_order_without_4f_moments": "none"}, "notes_on_the_results": {"notes": ["By Löwdin's projections, Sb1's valence shell holds 1.55 s and 4.16 p electrons, of which the p orbital along the axis of Vzz holds 1.36 electrons, and the two across it 1.40 each on average; Sb2's valence shell holds 1.54 s and 4.15 p electrons, of which the p orbital along the axis of Vzz holds 1.38 electrons, and the two across it 1.39 each on average; Sb3's valence shell holds 1.56 s and 4.17 p electrons, of which the p orbital along the axis of Vzz holds 1.35 electrons, and the two across it 1.41 each on average. These counts move charge from anions to cations, so they compare only between sites with like neighbours, and to about 0.03 electron. In our tests an imbalance of under 0.2 electron followed the gradient poorly. In a few test crystals an s electron was worth about −19 mm/s of shift, and a p electron +1.", "The remaining notes are on the crystal's structure and ground state.", "The ground state's band edges weren't searched for again with spin–orbit coupling, so its gap with that may be too wide."]}, "run_times": {"this_property": ["Our DFT code, r²SCAN+rVV10 single point with electric field gradients (14 atoms, 96 k-points): 26 s on 16 vCPUs (Intel Xeon).", "Our DFT code, r²SCAN+rVV10 single point (14 atoms, 96 k-points): 32 s on 16 vCPUs (Intel Xeon).", "Together these used 15 vCPU-minutes."]}}